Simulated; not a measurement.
{"formula": "YCu7O12", "space_group": "Im-3", "property": "lattice thermal conductivity", "of": {"temperature_K": 600}, "method": {"name": "the phonons' Boltzmann equation with three-phonon, four-phonon and isotope scattering but none by spins, and wave-like tunnelling between branches, on forces from r²SCAN", "program": "The DFT code, phono3py 4.13 and FourPhonon 1.3, with our own scripts for the force constants and the isotopes' scattering", "known_error": "In our test of r²SCAN near 300 K on 44 crystals that are bonded in three dimensions, it lay typically 13% above single crystals' measured values and 50% above polycrystals', and one in ten was off by a factor of 2. None of those was a metal or a magnet, or held hydrogen. Our tests used an earlier version of our scripts."}, "notes": ["The crystal is taken as perfectly ordered, and any mixing of its elements on one kind of site, as in a solid solution, would usually lower the conductivity, and greatly if their masses differ widely.", "The conductivity is a mean over directions, for the perfect lattice as it is at 0 K, whether or not that survives to this temperature.", "The force constants were fitted to the forces in 26 randomly displaced supercells, with Born charges found by perturbation theory with PBEsol+U, on the crystal as relaxed in that, with a U of 7 eV on Cu.", "The forces are those of the antiferromagnetic state that was calculated, at 0 K. Heat that the spins carry is left out, and so is their scattering of phonons. That scattering would lower the lattice's part, above all where the spins are disordered. In our test at 300 K, MnF₂, MnO and MnTe, and NiO and Fe₂O₃ with a U, came out at 0.7 to 1.4 times their measured conductivities, but Cr₂O₃ at 3.4 times.", "The strongest bonds set the cubic forces' share, which says little of a loosely held atom.", "The carriers' medians are weighted by the heat that each mode carries, and that of the free path needn't be the product of the other two. These medians follow whichever modes still carry the heat, so more scattering can raise them.", "Branches are counted from the lowest at each wavevector.", "The phonons' mesh has 343 wavevectors, and a listed mode's share of the heat is that of all its equivalent wavevectors together. The modes nearest Γ also stand for the longer waves that the mesh misses, so their shares, and those of the lowest frequencies, depend on the mesh.", "Tunnelling between branches is in the conductivity, and is left out of the shares of the heat and of the medians.", "The grains' walls are taken to scatter every phonon.", "An element's sites are numbered in the order in which the structure lists them.", "The heat capacity and the diffusivity too are the vibrations' alone.", "Wavevectors q are in the reciprocal axes of the conventional cell.", "The remaining notes are on the crystal's structure and ground state.", "r²SCAN can choose the wrong magnetic order, or give one to a crystal that really has none."], "caution": "The crystal's structure or ground state is in some doubt; see the notes after the results.", "structure": {"cell": {"a": 7.227}, "sites": [["Y", "2a", 0, 0, 0], ["Cu", "6b", 0, 0.5, 0.5], ["Cu", "8c", 0.25, 0.25, 0.25], ["O", "24g", 0, 0.1691, 0.3075]], "relaxed_in": "r²SCAN", "starting_structure": "a calculated one from the Materials Project"}, "values": {"conductivity_W_per_m_K": 6.1, "isotopically_pure_conductivity_W_per_m_K": 6.1, "conductivity_in_100_nm_grains_W_per_m_K": 4.2, "frequency_below_which_heat_is_carried_in_100_nm_grains_cm-1": {"50%": 92, "90%": 290}, "percent_of_heat_by_the_lowest_three_branches_in_100_nm_grains": 73, "lattice_thermal_diffusivity_mm2_per_s": 1.5, "isochoric_heat_capacity_MJ_per_m3_K": 4.07, "heat_carriers": {"median_free_path_nm": 32, "median_speed_km_per_s": 3.8, "median_lifetime_ps": 7.3, "percent_of_heat_capacity_that_carries_half_the_heat": 0.5}, "frequency_below_which_heat_is_carried_cm-1": {"50%": 68, "90%": 231}, "percent_of_heat_by_frequency_cm-1": {"0 to 50": 21, "50 to 100": 47, "100 to 150": 15, "150 to 200": 5, "200 to 250": 4, "250 to 300": 2, "300 to 350": 1, "350 to 400": 0, "400 to 450": 0, "over 450": 5}, "percent_of_heat_by_branch": {"1": 30, "2": 24, "3": 28, "4": 0, "5": 0, "6": 0, "7 to 60": 17}, "modes_that_carry_the_most_heat": [{"branch": 3, "at": "q = (1/7, 1/7, 0)", "equivalent_wavevectors": 12, "frequency_cm-1": 67, "speed_km_per_s": 7.0, "lifetime_ps": 14, "percent_of_heat": 17.2}, {"branch": 1, "at": "q = (1/7, 1/7, 0)", "equivalent_wavevectors": 12, "frequency_cm-1": 36, "speed_km_per_s": 3.8, "lifetime_ps": 45, "percent_of_heat": 17.2}, {"branch": 3, "at": "q = (2/7, 1/7, 1/7)", "equivalent_wavevectors": 24, "frequency_cm-1": 112, "speed_km_per_s": 6.1, "lifetime_ps": 5.3, "percent_of_heat": 7.5}, {"branch": 1, "at": "q = (2/7, 0, 0)", "equivalent_wavevectors": 6, "frequency_cm-1": 50, "speed_km_per_s": 3.8, "lifetime_ps": 24, "percent_of_heat": 3.7}, {"branch": 2, "at": "q = (2/7, 1/7, 1/7)", "equivalent_wavevectors": 24, "frequency_cm-1": 62, "speed_km_per_s": 3.7, "lifetime_ps": 6.5, "percent_of_heat": 3.5}, {"branch": 2, "at": "q = (1/7, 1/7, 0)", "equivalent_wavevectors": 12, "frequency_cm-1": 36, "speed_km_per_s": 3.8, "lifetime_ps": 9.0, "percent_of_heat": 3.4}, {"branch": 2, "at": "q = (2/7, 2/7, 0)", "equivalent_wavevectors": 12, "frequency_cm-1": 71, "speed_km_per_s": 3.6, "lifetime_ps": 12, "percent_of_heat": 2.7}, {"branch": 1, "at": "q = (2/7, 1/7, 1/7)", "equivalent_wavevectors": 24, "frequency_cm-1": 61, "speed_km_per_s": 3.6, "lifetime_ps": 5.1, "percent_of_heat": 2.5}], "heat_capacity_weighted_anharmonic_linewidth_percent_of_frequency": 3.8, "cubic_forces_at_classical_thermal_displacements_percent_of_harmonic": 20, "four_phonon_percent_of_heat_carrying_phonons_scattering": 9, "tunnelling_percent_of_conductivity": 12}, "ground_state": {"method": "r²SCAN", "program": "dft", "energy_above_hull_meV_per_atom": 24, "magnetic_order": "antiferromagnetic"}, "notes_on_the_results": {"notes": ["The isotopes' scattering is by Tamura's formula, with each atom's density of modes from our own sum over 16,666 wavevectors, in place of phono3py's widths. The Boltzmann equation's time includes two further solutions that were made as checks.", "The conductivity may not be converged, since the mesh of phonons has only 343 wavevectors.", "The conductivity would be 10% higher without four-phonon scattering, and unchanged in the relaxation-time approximation.", "Our own correction for the longest sound waves, which phono3py's mesh samples poorly, gives 17% of the conductivity.", "Tunnelling isn't calculated again for the mean values without four-phonon scattering, with one isotope of each element and in grains, but is held at 0.74 W/(m K).", "By the fitted force constants, the lowest optical mode at Γ is 131 cm⁻¹, with 76% of its kinetic energy on Y and 20% on Cu (12% on Cu2); and the lowest mode of the waves that double the cell, at N, is 102 cm⁻¹, moving the atoms mostly across the wavevector, with 54% of its kinetic energy on Y, 33% on Cu (20% on Cu2 and 13% on Cu1) and 13% on O.", "A separate calculation of its harmonic spectrum, by frozen waves, found no imaginary mode at its own wavevectors.", "The remaining notes are on the crystal's structure and ground state.", "Without a U, the gap in r²SCAN of a compound with moments on an open d shell can be several times too narrow."]}, "run_times": {"this_property": ["Drawing of randomly displaced supercells: 2 s on 4 vCPUs (AMD EPYC).", "r²SCAN single point, 30 runs (spin-polarised): from 60 s (160 atoms, 4 k-points) to 5.2 min (200 atoms, 12 k-points) on 16 vCPUs (AMD EPYC), summing to 68 min.", "PBEsol+U single point, 6 runs (40 atoms, 32 k-points, spin-polarised): 23 to 62 s each on 4 vCPUs (AMD EPYC), summing to 4.7 min.", "PBEsol+U single point, 2 runs (40 atoms, spin-polarised): 10 s (128 k-points) and 14 s (5×5×5 k-mesh) on 16 vCPUs (AMD EPYC).", "PBEsol+U search for the lowest filling of the orbitals (40 atoms, 2×2×2 k-mesh, spin-polarised, light settings): 52 s on 4 vCPUs (AMD EPYC).", "PBEsol+U relaxation (40 atoms, 54 k-points, spin-polarised, 5 steps): 20 s on 16 vCPUs (AMD EPYC).", "PBEsol+U single point with band energies, 4 runs (40 atoms, 5×5×5 k-mesh, spin-polarised): from 20 s (bands at 15 k-points) to 59 s (bands at 37 k-points) on 16 vCPUs, summing to 2.2 min.", "PBEsol+U DFPT permittivity and Born charges with their ground state (40 atoms, 5×5×5 k-mesh, 10×10×10 k-mesh for the field's response in a reduced basis, spin-polarised): 9.9 min on 32 vCPUs (AMD EPYC).", "phono3py and FourPhonon, phonon Boltzmann transport with three-phonon scattering and randomly sampled four-phonon processes, after a fit of force constants to given forces (20 atoms, 343 three-phonon q-points): 2.2 min on 16 vCPUs (AMD EPYC).", "Together these used 25 vCPU-hours."]}}